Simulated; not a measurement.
{"formula": "RhPdP", "space_group": "Pnma", "property": "band gap", "method": {"name": "HSE06, without phonons or spin–orbit coupling", "program": "dft", "known_error": "In our tests HSE06 closed several narrow gaps, of up to 0.3 eV, and an optical one of 0.75 eV. A zero can also be false where the real crystal has a lower symmetry."}, "caution": "The crystal's structure or ground state is in some doubt; see the notes after the results.", "structure": {"cell": {"a": 6.507, "b": 3.712, "c": 6.85}, "sites": [["Rh", "4c", 0.1383, 0.25, 0.0793], ["Pd", "4c", 0.0398, 0.25, 0.6529], ["P", "4c", 0.2745, 0.25, 0.3836]], "relaxed_in": "r²SCAN", "starting_structure": "a guess, made by putting other elements into another crystal's structure, and relaxing or resizing it with learned potentials"}, "values": {"band_gap_eV": 0.0}, "ground_state": {"method": "r²SCAN", "program": "dft", "energy_above_hull_meV_per_atom": 0, "band_gap_eV": 0.0, "magnetic_order": "none"}, "notes_on_the_results": {"notes": ["The valence and conduction bands overlap, by at least 0.59 eV.", "The remaining notes are on the crystal's structure and ground state.", "Learned potentials relaxed some other structures of this formula and put them higher, and DFT didn't calculate them, so one may still be lower."]}, "run_times": {"this_property": ["HSE06 single point with band energies (12 atoms, 108 k-points, bands at 12 k-points): 36 s on 16 vCPUs (AMD EPYC)."]}}